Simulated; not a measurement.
{"what": "The passage of one Cr atom through monolayer 1T-HfSe₂ with one Se vacancy in the upper face.", "series": ["Metals through monolayer 1T-HfSe₂ with one Se vacancy in the upper face (the metal changes)", "Cr through openings in monolayer 1T-HfSe₂ (the opening changes)", "Cr through sheets with one chalcogen vacancy in the upper face (the sheet changes)"], "method": "Plane-wave PAW DFT in our DFT code, with a smooth cutoff about 480 eV, Gaussian smearing of 0.01 eV, a dipole correction and a search for lower electronic states at each minimum and top. Structures, and every value that names no other method, are from r²SCAN+rVV10 on Γ alone, at its own lattice constant. The values of HSE06+rVV10, rev-vdW-DF2, RPBE are single points at those structures, and not their own minima or saddles. HSE06's rVV10 has our DFT code's own fitted damping. RPBE has no dispersion. Each value under energies includes the change that r²SCAN+rVV10 gave on a Γ-centred 3×3 k-mesh. The periodic cell is neutral, with one guest, and the sheet free-standing, with no substrate, metal film or field. Energies are static, with no zero-point or thermal terms, and with collinear spin and no spin–orbit coupling.", "search": "The learned potential PET-MAD-S 1.6 proposed the structures: it dropped the atom on up to ten spots of each face (or of one, where they're alike) and put it at 16 random places in the sheet, all within 2.8 Å of the defect's middle, and relaxed 15 ways through, of which 1 had its minima relaxed in DFT. The minima and tops given here were then relaxed in r²SCAN+rVV10, with every atom free and the cell fixed, the tops by a climbing elastic band. The atom was also dropped into the widest channel in r²SCAN+rVV10 itself. The path is the lowest over all those hops, which may be joined through copies by symmetry. Hops that looked far lower than the highest weren't climbed. No search was made for a path on which one of the sheet's atoms goes on in the guest's place, so a lower route may exist. Bands were split at their relaxed dips, which then count as stops. The landings and the path were chosen on the coarser k-mesh. In choosing the deepest minimum, one more within 0.15 eV of the lowest was also compared on the finer one.", "lab_check": "The barriers are unchecked, as we found no measured one for a metal's passage through a known opening. Against related measurements, mostly on supported sheets or bulk crystals, r²SCAN+rVV10 missed two of our marks. Taking a top under the free atom's energy plus 0.3 eV as passable, it gave 4 of 5 reported outcomes (3 of them inferred with DFT's help), but not the only one that was blocked, Au at bilayer silica. For K on graphene it gave a binding 46% (0.46 eV) stronger, and a height just over 7% lower, than those on graphite, against marks of 25% and 7%. It met our marks on 6 bond lengths in graphene's holes (1.2% off on average; 4 are EXAFS fits of N-doped carbon powders) and on adatoms' sites and magnetism (5 of 6 right, but not Co's site).", "known_errors": "The search can miss a lower path or minimum. A second one, with other random starts and twice the effort, moved 5 of 58 random cases' barriers by over 0.1 eV: one down by 0.4 eV (53%), and four up by 8 to 14%. Another learned potential led DFT to a barrier over 0.1 eV lower in 2 of 27 (by 4 to 5%), and to such a deeper minimum in 1 of 28 (by 7% of its binding). Cells about twice as large moved 10 barriers by 0.05 eV on average (1.5% of their mean, but 45% of the smallest), and their binding energies by up to 7%, though the cases that depend most on the k-mesh weren't among them. In 4 cases VASP, on the same structures, differed by up to 0.02 eV in the barrier (at most 8%) and up to 0.13 eV in the binding energy (29% of that one).", "definitions": "A minimum counts if the guest has pulled none of the sheet's atoms from its place and lies within 3.6 Å of the defect's axis, or else only where no other was found. A landing is the lowest such one that an atom dropped from that side relaxed into, which can lie within the sheet, or at which the proposed paths stopped at over 2.1 Å from the middle on that side, if the way from there has the same top. A barrier is the path's top over that landing, so it leaves out the energy to get away again afterwards. The binding energy is the free atom's and the empty sheet's, less that of the deepest minimum that counts, which needn't lie on the path. A height is over the sheet's middle plane, as that lies about the atom. The solid metal is antiferromagnetic bcc Cr. Where the atom slides on from such a landing, over humps of under 0.1 eV, to a minimum that still lies over 0.2 Å on its side, that is the landing instead.", "doubts": ["Some of these results are doubtful; see the notes after them."], "empty_sheet": {"cell": "Hf16Se31", "unstrained_lattice_constant_A": 3.755, "faces_are_alike": false, "widest_straight_channel_radius_to_the_nuclei_A": 2.09, "cell_moment_muB": {"r²SCAN+rVV10": 0.0, "HSE06+rVV10": 0.0, "rev-vdW-DF2": 0.0, "RPBE": 0.0}, "highest_filled_and_lowest_empty_level_from_the_upper_vacuum_eV": {"r²SCAN+rVV10": [-4.99, -4.84], "HSE06+rVV10": [-5.04, -4.71]}, "about": "This is the lowest form that was found from starts near the plain cut. One whose atoms have hopped to other sites could be lower.", "largest_move_as_the_opening_relaxed_A": 0.43}, "free_atom_moment_muB": {"r²SCAN+rVV10": 6.0, "HSE06+rVV10": 6.0, "rev-vdW-DF2": 6.0, "RPBE": 6.0}, "outcome": "From below the atom can stop at a height of -2.2 Å, but a way that never rises more than 0.1 eV above that leads on to a minimum that is 0.13 eV lower, in r²SCAN+rVV10 on the coarser k-mesh. So that minimum is taken as the landing. In r²SCAN+rVV10 the cell's moment is 4 μB at the upper landing and 6 at the top, so the barrier assumes that the spin changes freely on the way.", "energies": {"barrier_from_above_eV": {"r²SCAN+rVV10": 1.37, "HSE06+rVV10": 1.5, "rev-vdW-DF2": 1.16, "RPBE": 1.43}, "barrier_from_below_eV": {"r²SCAN+rVV10": 1.15, "HSE06+rVV10": 1.06, "rev-vdW-DF2": 1.24, "RPBE": 1.44}, "binding_energy_eV": {"r²SCAN+rVV10": 2.45, "HSE06+rVV10": 2.47, "rev-vdW-DF2": 2.33, "RPBE": 1.89}, "top_over_the_free_atom_eV": {"r²SCAN+rVV10": -1.08, "HSE06+rVV10": -0.97, "rev-vdW-DF2": -1.17, "RPBE": -0.46}, "deepest_minimum_over_the_solid_metal_eV": {"r²SCAN+rVV10": 1.3}, "top_over_the_solid_metal_eV": {"r²SCAN+rVV10": 2.67}, "deepest_minimum_over_an_adatom_on_the_perfect_sheet_eV": {"r²SCAN+rVV10": -0.27, "HSE06+rVV10": -0.43, "rev-vdW-DF2": 0.1, "RPBE": 0.0}, "top_over_an_adatom_on_the_perfect_sheet_eV": {"r²SCAN+rVV10": 1.1, "HSE06+rVV10": 1.07, "rev-vdW-DF2": 1.26, "RPBE": 1.43}}, "agreement": {"barrier_from_above": "The 4 functionals span 0.34 eV (25% of r²SCAN+rVV10's value), and agree on the sign.", "binding_energy": "The 4 functionals span 0.58 eV (24% of r²SCAN+rVV10's value), and agree on the sign.", "top_over_the_free_atom": "The 4 functionals span 0.71 eV (66% of r²SCAN+rVV10's value), and agree on the sign."}, "rates": {"about": "log₁₀ of the passages a second of an atom at the upper landing, by Arrhenius's law with an assumed, and not calculated, attempt frequency of 10¹³ per second. It leaves out getting away on the far side, and the atom's leaving by easier ways.", "at_100_C": {"r²SCAN+rVV10": -5.5, "HSE06+rVV10": -7.3, "rev-vdW-DF2": -2.7, "RPBE": -6.3, "spread_in_decades": 4.6}, "at_400_C": {"r²SCAN+rVV10": 2.7, "HSE06+rVV10": 1.8, "rev-vdW-DF2": 4.3, "RPBE": 2.3, "spread_in_decades": 2.5}}, "landing_from_above": {"height_A": 1.95, "nearest_neighbours_A": {"Hf": [2.92, 2.92]}, "guest_hirshfeld_moment_muB": 4.46, "guest_bader_charge_e": 0.18, "largest_move_of_a_sheet_atom_A": 0.41, "cell_moment_muB": {"r²SCAN+rVV10": 4.0, "HSE06+rVV10": 4.0, "rev-vdW-DF2": 4.0, "RPBE": 4.0}, "highest_filled_and_lowest_empty_level_from_the_upper_vacuum_eV": {"r²SCAN+rVV10": [-4.81, -4.71], "HSE06+rVV10": [-4.86, -4.6]}}, "landing_from_below": {"height_A": -1.94, "nearest_neighbours_A": {"Se": [2.39, 2.39, 2.39], "Hf": [2.95, 2.96, 2.97]}, "guest_hirshfeld_moment_muB": 3.58, "guest_bader_charge_e": 0.57, "largest_move_of_a_sheet_atom_A": 0.35, "cell_moment_muB": {"r²SCAN+rVV10": 2.0, "HSE06+rVV10": 2.0, "rev-vdW-DF2": 2.0, "RPBE": 2.0}, "about_the_moments": "On the finer k-mesh r²SCAN+rVV10 gives the cell 4.0 μB, so these moments, and the splitting of any levels, come partly from the coarser one.", "highest_filled_and_lowest_empty_level_from_the_upper_vacuum_eV": {"r²SCAN+rVV10": [-5.08, -5.0], "HSE06+rVV10": [-5.14, -4.88]}}, "top_of_the_path": {"height_A": 0.34, "nearest_neighbours_A": {"Se": [2.7, 2.7, 2.7], "Hf": [2.72, 2.72, 2.72]}, "guest_hirshfeld_moment_muB": 4.45, "guest_bader_charge_e": 0.38, "largest_move_of_a_sheet_atom_A": 0.16, "cell_moment_muB": {"r²SCAN+rVV10": 6.0, "HSE06+rVV10": 6.0, "rev-vdW-DF2": 6.0, "RPBE": 6.0}, "highest_filled_and_lowest_empty_level_from_the_upper_vacuum_eV": {"r²SCAN+rVV10": [-5.05, -4.88], "HSE06+rVV10": [-5.1, -4.75]}, "energy_of_bending_the_sheet_alone_eV": 0.35}, "path": {"about": "From above to below, in r²SCAN+rVV10, without the finer mesh. Energies count from the landing from above, and the images' include the smearing's entropy.", "steps": [{"minimum_eV": 0.0, "height_A": 1.95, "nearest_neighbours_A": {"Hf": [2.92, 2.92]}}, {"hop": "climbed", "top_eV": 1.13, "images_height_A": [1.95, 1.92, 1.67, 0.96, 0.34, -0.25, -0.8, -1.44, -1.94], "images_eV": [0.0, 0.01, 0.2, 0.89, 1.13, 1.07, 0.98, 0.41, 0.19], "images_cell_moment_muB": [4.0, 4.0, 4.0, 6.0, 6.0, 6.0, 4.0, 4.0, 2.0]}, {"minimum_eV": 0.19, "height_A": -1.94, "nearest_neighbours_A": {"Se": [2.39, 2.39, 2.39], "Hf": [2.95, 2.96, 2.97]}}], "crosses_this_far_from_the_axis_A": 0.0}, "structures": {"about": "Cartesian positions in Å, from r²SCAN+rVV10, of the guest and of 24 of the sheet's atoms about its way.", "cell": [[15.019, 0.0, 0.0], [-7.51, 13.007, 0.0], [0.0, 0.0, 17.0]], "empty": ["Hf -2.17 1.26 -0.26", "Se -1.81 -1.05 -1.49", "Se -1.87 3.17 1.50", "Se -3.93 2.27 -1.70", "Hf 0.00 -2.51 -0.26", "Se 1.81 -3.20 1.50", "Se 0.00 -4.53 -1.70", "Hf 2.18 1.26 -0.26", "Se 3.68 0.04 1.50", "Se 1.81 -1.05 -1.49", "Hf 0.00 4.35 0.00", "Se 1.87 3.17 1.50", "Se 0.00 2.10 -1.49", "Se -1.89 5.42 -1.53", "Hf 3.77 -2.18 0.00", "Se 3.75 -4.35 -1.53", "Se 5.64 -1.08 -1.53", "Se 3.93 2.27 -1.70", "Se 1.89 5.42 -1.53", "Se -3.68 0.04 1.50", "Se -5.64 -1.08 -1.53", "Hf -3.77 -2.18 0.00", "Se -1.81 -3.20 1.50", "Se -3.75 -4.35 -1.53"], "landing_from_above": ["Cr -0.68 -0.39 1.75", "Hf -1.93 1.15 -0.38", "Se -1.93 -1.12 -1.76", "Se -1.84 3.12 1.45", "Se -3.89 2.24 -1.66", "Hf 0.03 -2.25 -0.38", "Se 1.78 -3.15 1.45", "Se -0.01 -4.49 -1.66", "Hf 1.86 1.07 -0.07", "Se 3.63 -0.03 1.58", "Se 1.95 -1.06 -1.67", "Hf -0.01 4.35 -0.02", "Se 1.79 3.16 1.58", "Se 0.06 2.22 -1.67", "Se -1.90 5.43 -1.55", "Hf 3.77 -2.18 -0.02", "Se 3.75 -4.35 -1.55", "Se 5.65 -1.04 -1.50", "Se 3.77 2.18 -1.48", "Se 1.93 5.42 -1.50", "Se -3.56 0.02 1.48", "Se -5.66 -1.05 -1.53", "Hf -3.76 -2.17 -0.08", "Se -1.77 -3.09 1.48", "Se -3.74 -4.38 -1.53"], "landing_from_below": ["Cr 0.00 -0.01 -2.08", "Hf -2.02 1.16 -0.25", "Se -2.04 -1.18 -1.72", "Se -1.83 3.12 1.48", "Se -3.85 2.23 -1.64", "Hf 0.01 -2.32 -0.25", "Se 1.79 -3.17 1.51", "Se 0.00 -4.44 -1.64", "Hf 2.02 1.15 -0.25", "Se 3.63 0.03 1.51", "Se 2.05 -1.19 -1.72", "Hf 0.00 4.41 0.02", "Se 1.84 3.13 1.49", "Se 0.00 2.35 -1.72", "Se -1.90 5.45 -1.51", "Hf 3.77 -2.18 0.03", "Se 3.77 -4.37 -1.53", "Se 5.67 -1.08 -1.52", "Se 3.85 2.23 -1.64", "Se 1.90 5.45 -1.51", "Se -3.62 0.03 1.49", "Se -5.67 -1.08 -1.51", "Hf -3.80 -2.19 0.03", "Se -1.78 -3.16 1.50", "Se -3.77 -4.37 -1.52"], "top_of_the_path": ["Cr 0.00 0.00 0.32", "Hf -2.31 1.33 -0.22", "Se -1.80 -1.04 -1.40", "Se -1.91 3.23 1.52", "Se -4.00 2.31 -1.74", "Hf 0.00 -2.67 -0.22", "Se 1.84 -3.27 1.52", "Se 0.00 -4.62 -1.74", "Hf 2.31 1.33 -0.21", "Se 3.75 0.04 1.52", "Se 1.80 -1.04 -1.40", "Hf 0.00 4.39 0.03", "Se 1.91 3.23 1.52", "Se 0.00 2.08 -1.40", "Se -1.87 5.42 -1.54", "Hf 3.80 -2.19 0.03", "Se 3.75 -4.33 -1.54", "Se 5.63 -1.09 -1.54", "Se 4.00 2.31 -1.74", "Se 1.87 5.42 -1.54", "Se -3.75 0.04 1.52", "Se -5.63 -1.09 -1.54", "Hf -3.80 -2.19 0.03", "Se -1.84 -3.27 1.52", "Se -3.75 -4.33 -1.54"]}, "notes_on_the_results": {"doubts": ["The finer k-mesh moved r²SCAN+rVV10's barrier from 1.13 to 1.37 eV, so it probably depends on the cell's size too. On that mesh the guest leaves a band partly filled, which at this coverage costs an energy that a lone atom wouldn't pay."]}, "run_times": ["relaxation with r²SCAN+rVV10 in our DFT code (3 atoms): 8 s on 8 vCPUs (AMD EPYC).", "starting structures, relaxed by the learned potential PET-MAD-S 1.6 (47 atoms): 27 s on 4 vCPUs (AMD EPYC).", "r²SCAN+rVV10 relaxations in our DFT code, with searches for lower electronic states, 24 runs (47 to 48 atoms): 92 to 2,008 s each on 16 vCPUs (AMD EPYC, Intel Xeon).", "a search for resting places and paths, by the learned potential PET-MAD-S 1.6 (48 atoms): 296 s on 8 vCPUs (AMD EPYC).", "r²SCAN+rVV10 climbing elastic band in our DFT code, with a search for lower electronic states at its top, 2 runs (48 atoms): 1,467 to 3,109 s each on 16 vCPUs (AMD EPYC, Intel Xeon).", "single points in our DFT code, with searches for lower electronic states, by r²SCAN+rVV10, rev-vdW-DF2, RPBE, 6 runs (1 to 48 atoms): 35 to 1,745 s each on 16 vCPUs (AMD EPYC, Intel Xeon, Intel Xeon 6975P-C).", "HSE06+rVV10 single point in our DFT code, started from r²SCAN+rVV10's, with searches for lower electronic states, 3 runs (48 atoms): 36 to 69 s each on one H100.", "single points in our DFT code, with searches for lower electronic states, by r²SCAN+rVV10 (47 atoms): 234 s on 16 vCPUs (Intel Xeon).", "HSE06+rVV10 single point in our DFT code, started from r²SCAN+rVV10's, with searches for lower electronic states, 2 runs (1 to 47 atoms): 17 to 43 s each on one H200.", "r²SCAN+rVV10 relaxation of the solid metal in our DFT code (2 atoms): 10 s on 8 vCPUs (AMD EPYC)."]}